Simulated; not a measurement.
{"formula": "Tl3CdNi2F9", "space_group": "P-3m1", "property": "effective masses", "method": {"name": "r²SCAN+U without spin–orbit coupling or phonons, as the bare bands' conductivity masses, averaged over each edge's carriers at 300 K", "program": "The DFT code and BoltzTraP2 26.3.1"}, "notes": ["A carrier's mass is the harmonic mean over directions.", "The distance to the next band is the least at one k-point, among the states within 0.1 eV of the edge.", "Spin–orbit coupling on its heavy atoms can change the masses markedly.", "The moments are held in their order, which a real crystal may have lost at 300 K. Another order, even of nearly the same energy, can halve or double a heavy mass.", "These masses can depend strongly on the U, and with the same U two codes differed by a quarter in one of our tests. Real carriers in such a crystal may hop as small polarons, which are left out.", "The remaining notes are on the crystal's structure and ground state.", "In our tests on five chlorides and bromides, the gap in r²SCAN with a U was up to 1.5 eV too narrow. We have tested no fluoride, whose gap may be several eV too narrow.", "r²SCAN+U can choose the wrong magnetic order, or give one to a crystal that really has none."], "caution": "Some of these results are doubtful; see the notes after them.", "values": {"electron_mass_mₑ": 0.71, "electron_masses_by_direction_mₑ": {"in the ab plane": 0.72, "along c": 0.69}, "electron_density_of_states_mass_mₑ": 1.5, "effective_density_of_conduction_states_at_300_K_per_cm3": 4.8e+19, "conduction_bottom_at": "L", "distance_to_the_next_conduction_band_of_its_spin_eV": 0.68, "hole_mass_mₑ": 3.0, "hole_masses_by_direction_mₑ": {"in the ab plane": 2.8, "along c": 3.6}, "hole_density_of_states_mass_mₑ": 7.0, "effective_density_of_valence_states_at_300_K_per_cm3": 4.7e+20, "valence_top_at": "M", "distance_to_the_next_valence_band_of_its_spin_eV": 0.12}, "structure": {"cell": {"a": 5.909, "c": 7.281}, "sites": [["Tl", "1a", 0, 0, 0], ["Tl", "2d", "1/3", "2/3", 0.3276], ["Cd", "1b", 0, 0, 0.5], ["Ni", "2d", "1/3", "2/3", 0.8439], ["F", "3e", 0.5, 0, 0], ["F", "6i", 0.1747, 0.8253, 0.6815]], "relaxed_in": "r²SCAN+U (U = 2.4 eV on Ni)", "starting_structure": "a calculated one from the Alexandria database"}, "ground_state": {"method": "r²SCAN+U", "program": "dft", "energy_above_hull_meV_per_atom": 0, "magnetic_order": "antiferromagnetic"}, "notes_on_the_results": {"on_the_method": {"known_error": "We have no test on magnets or on bands as narrow as its holes', whose masses depend strongly on the functional and the U, and whose real carriers often hop as small polarons."}}, "run_times": {"this_property": ["r²SCAN+U single point with band energies, 6 runs (15 atoms, 240 k-points, spin-polarised): from 21 s (bands at 23 k-points) to 1.7 min (bands at 269 k-points) on 16 vCPUs (Intel Xeon), summing to 7.1 min.", "BoltzTraP2, band interpolation and Boltzmann transport (15 atoms, 8 bands, 512 irreducible k-points): 20 s on 4 vCPUs (AMD EPYC).", "Together these used 1.9 vCPU-hours."]}}